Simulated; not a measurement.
{"formula": "LuCr4Al8", "space_group": "I4/mmm", "property": "magnetic ordering temperature, exchange couplings and magnons", "method": {"name": "r²SCAN linear response, with a classical Monte Carlo", "program": "The DFT code and UppASD 6.0.2"}, "notes": ["The spins are turned slightly, with all the electrons free to relax, and the energy is mapped on E = −Σ J e·e over pairs of unit vectors, so a positive J favours parallel spins.", "The Curie–Weiss temperature is much rougher than an ordering temperature, and can have the wrong sign where couplings compete.", "A coupling's neighbours are the number of such pairs that an atom of its first site has, on average.", "The remaining notes are on the crystal's structure and ground state.", "r²SCAN puts the magnetic metals Cr, Fe and Co too low in energy beside many of their compounds, so one that has been made can seem unstable, most of all where that element is among its competing phases.", "r²SCAN can give a metal moments that are too large, or that the real one lacks, and can choose the wrong order."], "caution": "Some of these results are doubtful; see the notes after them.", "values": {"neel_temperature_K": 1660, "mean_field_temperature_K": 2540, "curie_weiss_temperature_K": -1480, "model_keeps_the_order": true, "magnon_bandwidth_meV": 565, "fastest_magnon_speed_km_per_s": 130, "slowest_magnon_speed_km_per_s": 110, "mean_spins_with_what_they_induce_μB": {"Cr": 2.91}, "chief_couplings": [{"pair": "Cr–Cr", "distance_Å": 2.59, "neighbours": 2, "spins": "opposed", "J_meV": -207.2}, {"pair": "Cr–Cr", "distance_Å": 4.48, "neighbours": 4, "spins": "parallel", "J_meV": 33.7}, {"pair": "Cr–Cr", "distance_Å": 5.17, "neighbours": 8, "spins": "opposed", "J_meV": -7.7}, {"pair": "Cr–Cr", "distance_Å": 5.17, "neighbours": 2, "spins": "parallel", "J_meV": -5.6}, {"pair": "Cr–Cr", "distance_Å": 6.33, "neighbours": 2, "spins": "parallel", "J_meV": 14.3}, {"pair": "Cr–Cr", "distance_Å": 6.33, "neighbours": 2, "spins": "parallel", "J_meV": -11.2}, {"pair": "Cr–Cr", "distance_Å": 6.84, "neighbours": 4, "spins": "opposed", "J_meV": -14.2}, {"pair": "Cr–Cr", "distance_Å": 6.84, "neighbours": 12, "spins": "33% opposed", "J_meV": -0.5}, {"pair": "Cr–Cr", "distance_Å": 8.18, "neighbours": 4, "spins": "parallel", "J_meV": 5.9}, {"pair": "Cr–Cr", "distance_Å": 8.18, "neighbours": 4, "spins": "parallel", "J_meV": 0.6}]}, "structure": {"cell": {"a": 8.958, "c": 5.175}, "sites": [["Lu", "2a", 0, 0, 0], ["Cr", "8f", 0.25, 0.25, 0.25], ["Al", "8i", 0.3475, 0, 0], ["Al", "8j", 0.2759, 0.5, 0]], "relaxed_in": "r²SCAN", "starting_structure": "a calculated one from the Materials Project"}, "ground_state": {"method": "r²SCAN", "program": "dft", "energy_above_hull_meV_per_atom": 8, "magnetic_order": "antiferromagnetic"}, "notes_on_the_results": {"notes": ["In this calculation it is a metal.", "All of one atom's couplings add up to: Cr +658 meV. In such a sum each counts as positive where it favours this order. The model fades them out between 12 and 24 Å, and each sum is of the faded ones, though the chief couplings are given whole. In the model, parallel spins lie 520 meV per spin above this order, with the structure held.", "In the model this order is stable against every small turn, so no spiral, canting or other order lies lower.", "The magnons are from linear spin-wave theory without anisotropy. The higher magnons would be broadened by the electrons' spin flips.", "The response is on a k-mesh of 250 points, with a smearing of 0.1 eV.", "A metal's distant couplings converge slowly. In our test on 142 metals of up to 16 atoms, by the force theorem, a k-mesh 1.5 times as fine, with the couplings faded out by 36 Å, changed the mean-field temperature by a median 1%. It changed those stiffnesses and magnon speeds that we would give as values by a median 3%, and one in ten by over 14%, and it reversed the order's stability against small turns in 9 of the metals."]}, "run_times": {"this_property": ["r²SCAN single point (26 atoms, 54 k-points, spin-polarised, light settings): 16 s on 4 vCPUs (AMD EPYC).", "r²SCAN single point with exchange couplings (26 atoms, 250 k-points, spin-polarised): 17 min on 16 vCPUs (Intel Xeon).", "UppASD, classical Heisenberg Monte Carlo temperature scan with the model's ground state and spin waves (8 spins and 4,424 couplings per cell, supercells of some thousands of spins): 4.3 min on 4 vCPUs (AMD EPYC).", "Together these used 4.9 vCPU-hours."]}}